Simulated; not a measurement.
{"formula": "Cs2ReF6", "space_group": "Fm-3m", "property": "band gap", "method": {"name": "HSE06, without phonons or spin–orbit coupling", "program": "dft", "known_error": "In our one test on a magnet of a 4d or 5d metal HSE06's gap was about 2 eV wider than the measured one, and in 44 magnetic insulators of 3d metals it missed by 0.7 eV on average."}, "notes": ["Whether the gap is direct is judged in the zone of the magnetic cell, which is twice as large as the crystal's primitive cell and folds its bands.", "Excitations within a partly filled d shell can absorb light far below this gap.", "Spin–orbit coupling, which is left out, may change this gap.", "The remaining notes are on the crystal's structure and ground state.", "The magnetic orders were compared without spin–orbit coupling, which is strong on Re, and can change which is lowest.", "r²SCAN can choose the wrong magnetic order, or give one to a crystal that really has none."], "caution": "The crystal's structure or ground state is in some doubt; see the notes after the results.", "values": {"band_gap_eV": 4.15, "gap_type": "indirect, but nearly direct", "least_direct_gap_eV": 4.17, "band_gap_with_spin_orbit_eV": null}, "structure": {"cell": {"a": 9.093}, "sites": [["Cs", "8c", 0.25, 0.25, 0.25], ["Re", "4a", 0, 0, 0], ["F", "24e", 0.2157, 0, 0]], "relaxed_in": "r²SCAN", "starting_structure": "a calculated one from the Alexandria database"}, "ground_state": {"method": "r²SCAN", "program": "dft", "energy_above_hull_meV_per_atom": 14, "band_gap_eV": 2.67, "band_gap_with_spin_orbit_eV": 2.31, "magnetic_order": "antiferromagnetic", "kind_of_order_is_decided_in_this_method": false}, "notes_on_the_results": {"notes": ["HSE06 with spin–orbit coupling isn't set up here for magnets. The change that the coupling makes in r²SCAN would leave a gap of 3.79 eV, but what it does to this partly filled shell there needn't hold in HSE06.", "The remaining notes are on the crystal's structure and ground state.", "The crystal lies 14 meV per atom above another structure of this formula, one from the Materials Project in space group P-3m1.", "The magnetic order is undecided, since the lowest states are too close to rank with confidence."]}, "run_times": {"this_property": ["HSE06 single point with band energies (18 atoms, 32 k-points, bands at 1 k-point, spin-polarised): 17 s on 16 vCPUs (AMD EPYC)."]}}